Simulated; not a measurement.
{"formula": "LaRhSi3", "space_group": "I4mm", "property": "plasma frequency and Fermi velocity", "method": {"name": "r²SCAN", "program": "The DFT code and BoltzTraP2 26.3.1", "known_error": "In our tests on 28 metals, its plasma frequencies missed the measured ones by 13% in the median and were mostly too high, most of all in the magnets Fe and FeSn, at 1.7 and 2.6 times the measured."}, "notes": ["BoltzTraP2 interpolated the bands from 210 irreducible k-points. The sums over the Fermi surface are at 300 K, without spin–orbit coupling. The plasma frequency is Drude's, unscreened. All electrons are taken to have one mean free path λ, which isn't calculated. Correlations that make electrons heavier are left out."], "structure": {"cell": {"a": 4.272, "c": 9.867}, "sites": [["La", "2a", 0, 0, 0], ["Rh", "2a", 0, 0, 0.3456], ["Si", "2a", 0, 0, 0.5884], ["Si", "4b", 0, 0.5, 0.2383]], "relaxed_in": "r²SCAN", "starting_structure": "a calculated one from the Materials Project"}, "values": {"plasma_frequency_eV": 4.2, "rms_fermi_velocity_1e5_m_per_s": 5.79, "resistivity_times_mean_free_path_1e-16_ohm_m2": 17.2, "lowest_plasma_frequency_eV": 3.96, "highest_plasma_frequency_eV": 4.32, "resistivity_times_mean_free_path_along_best_axis_1e-16_ohm_m2": 16.7, "resistivity_times_mean_free_path_along_worst_axis_1e-16_ohm_m2": 18.2}, "ground_state": {"method": "r²SCAN", "program": "dft", "energy_above_hull_meV_per_atom": 0, "magnetic_order": "none"}, "notes_on_the_results": {"notes": ["The plasma frequency is 4.32 eV in the ab plane and 3.96 along c, with a root mean square of 4.20.", "The resistivity times λ is 16.7 × 10⁻¹⁶ Ω m² in the ab plane and 18.2 along c, with a harmonic mean of 17.2."]}, "run_times": {"this_property": ["r²SCAN single point with band energies, 3 runs (5 atoms, 512 k-points): from 6 s (bands at 89 k-points) to 21 s (bands at 320 k-points) on 4 vCPUs, summing to 36 s.", "BoltzTraP2, band interpolation and Boltzmann transport, 2 runs (5 atoms, 3 bands): 6 s (89 irreducible k-points) and 7 s (210 irreducible k-points) on 4 vCPUs (AMD EPYC).", "Together these used 3.3 vCPU-minutes."]}}